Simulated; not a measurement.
{"material": "amorphous Sb₅₁S₄₉", "family": "infrared chalcogenide glasses", "design": {"base": "Sb", "second": "S", "second_percent": 49, "third": null, "third_percent": 0, "fourth": null, "fourth_percent": 0}, "nominal_atomic_percent": {"S": 49.0, "Sb": 51.0}, "method": "One cell of this glass, which learned potentials quenched from the melt and DFT then relaxed. One cell's values scatter about the glass's. The melts were cooled under a load, which was chosen to bring six trial glasses near their measured densities. So fast a quench leaves more disorder than a real glass has, and the composition may really crystallise or unmix. VASP then calculated the cells in r²SCAN+rVV10 at one k-point, without spin. A cell counts as relaxed if no force is over 0.15 eV/Å. A learned potential proposes how the ions follow a strain or a field, and directions in which it slides are pinned. That can leave one cell's modulus a fifth too high. The moduli are Voigt's averages, an upper bound. Neighbours are counted within 0.4 Å of the sum of their covalent radii but not across four-membered rings, and their means are over the atoms. The mean bond length averages each kind of bond's median. The formation energy is from the elements' crystals and molecules, whose runs had their own cutoff and k-meshes, with no correction. The electrons' responses are plain r²SCAN's. The spectrum is of independent electrons on a finer mesh, with the empty bands raised by HSE06's shift. Tauc's line is fitted where α is 100,000 to 400,000 per cm. The index is at 1550 nm, from that spectrum alone. The index leaves out the defects' absorption, below the Tauc gap or under 0.25 eV in r²SCAN. A nearly gapless cell's index can be a fifth from the others'.", "check_against_measurements": {"summary": "Against measurements on chalcogenide films and glasses, this method's mean error, and its root-mean-square error in a change, were: density 3% low and 4% (32 cases, and 1 with no value); Young's modulus 14% low and 20% (32 cases); index 7% high and 11% (18 cases); dielectric constant κ 4% high and 24% (8 cases, and 2 with no value); Tauc gap 22% low and 29% (27 cases). Over amorphous materials of all sorts, they were 1% high and 2% for 50 bond lengths, and 1% high and 13% for 53 coordination numbers. Between like materials the Tauc gap did no better than predicting no change. There were too few cases to judge dielectric constant κ. No formation energy or thermal conductivity was compared.", "properties": {"density": {"bar": "met", "least_change_taken_as_resolved": "10%"}, "Young's modulus": {"bar": "missed, with an error in a change of 20%, against a bar of 13% and 44% for predicting no change", "least_change_taken_as_resolved": "22%"}, "refractive index": {"bar": "missed, with an error in a change of 11%, against a bar of 3.5% and 22% for predicting no change", "least_change_taken_as_resolved": "13%"}, "mean bond length": {"bar": "missed, with an error in a change of 2.7% among films, against a bar of 2% and 22% for predicting no change", "least_change_taken_as_resolved": "4%"}, "mean coordination number": {"bar": "missed, with an error in a change of 13% (15% among films), against a bar of 10% and 69% for predicting no change", "least_change_taken_as_resolved": "17%"}}, "failed": {"Tauc gap, between like materials": "an error in a change of 29%, against a bar of 9% and 24% for predicting no change"}}, "atoms_in_the_cell": {"S": 48, "Sb": 50}, "density_g_per_cm3": 4.509, "youngs_modulus_gpa": 22.512, "mean_coordination": 2.51, "mean_bond_length_angstrom": 2.592, "formation_energy_ev_per_atom": -0.138, "bulk_modulus_gpa": 18.112, "shear_modulus_gpa": 8.706, "failures": [], "structure_from_the_learned_potential": {"cubic_cell_side_angstrom": 14.121, "positions_angstrom": {"S": [[12.627, 5.237, 4.152], [11.556, 13.85, 7.303], [8.276, 5.492, 11.416], [3.318, 13.42, 8.243], [0.749, 13.918, 11.2], [4.266, 3.182, 8.256], [10.592, 11.868, 2.124], [6.195, 8.906, 6.743], [13.948, 12.332, 0.577], [11.81, 9.865, 13.126], [8.44, 10.812, 13.333], [10.884, 3.119, 6.919], [2.919, 2.95, 2.792], [11.508, 0.896, 3.929], [3.112, 12.167, 2.557], [1.237, 8.954, 2.826], [0.427, 8.338, 13.608], [11.939, 8.852, 4.342], [10.304, 2.424, 13.18], [5.275, 1.099, 5.294], [0.853, 3.772, 7.24], [10.414, 1.358, 10.102], [3.296, 3.465, 11.718], [9.849, 6.916, 2.468], [4.799, 8.902, 3.104], [13.689, 11.896, 4.042], [6.947, 6.282, 4.179], [8.869, 12.218, 7.704], [4.965, 0.335, 0.583], [5.163, 10.808, 13.585], [12.382, 4.911, 0.415], [8.76, 7.117, 8.411], [6.43, 7.317, 0.301], [6.936, 11.821, 4.696], [6.516, 11.165, 10.14], [10.414, 11.921, 10.489], [7.787, 3.778, 8.407], [1.826, 0.715, 5.315], [11.599, 6.692, 11.314], [5.264, 6.549, 9.516], [1.927, 5.882, 1.421], [7.066, 3.526, 0.171], [12.941, 10.348, 7.382], [9.901, 3.353, 2.313], [3.571, 7.263, 12.358], [6.614, 0.44, 9.36], [8.038, 13.914, 12.588], [1.993, 8.13, 7.974]], "Sb": [[6.712, 12.059, 2.209], [9.774, 9.621, 9.805], [1.286, 7.932, 11.334], [5.907, 6.456, 7.126], [2.516, 8.203, 0.76], [6.273, 4.398, 10.267], [12.576, 1.565, 6.082], [2.241, 10.606, 10.934], [13.212, 3.361, 10.79], [8.539, 1.98, 11.539], [9.126, 0.713, 4.5], [12.426, 6.61, 7.417], [2.957, 0.292, 13.191], [9.353, 5.718, 4.572], [2.569, 4.985, 8.538], [12.353, 3.4, 2.421], [1.162, 4.242, 12.629], [6.938, 8.793, 4.416], [0.852, 13.382, 2.583], [10.58, 12.019, 12.891], [10.091, 7.951, 6.382], [9.536, 1.175, 7.828], [8.433, 0.245, 1.747], [3.749, 13.37, 5.831], [3.027, 10.446, 8.131], [3.314, 2.691, 5.241], [3.231, 1.652, 9.942], [12.454, 8.442, 9.668], [0.735, 1.905, 0.24], [9.848, 4.61, 0.188], [9.719, 5.114, 9.452], [5.206, 5.173, 14.063], [10.013, 8.294, 12.426], [12.315, 7.092, 2.561], [12.95, 0.969, 12.36], [8.871, 10.195, 1.566], [13.872, 11.836, 10.334], [5.679, 8.611, 12.429], [0.673, 12.086, 7.586], [2.754, 11.425, 13.882], [6.452, 12.454, 8.047], [9.36, 12.072, 5.29], [12.786, 10.623, 2.071], [3.093, 6.636, 6.261], [2.905, 10.161, 4.089], [6.142, 1.997, 1.934], [3.921, 5.208, 2.661], [13.931, 8.625, 5.964], [0.537, 1.884, 8.839], [5.979, 13.237, 11.395]]}}, "structure_relaxed_by_dft": {"cubic_cell_side_angstrom": 14.109, "positions_angstrom": {"S": [[12.612, 5.396, 4.14], [11.432, 13.667, 7.197], [8.182, 5.503, 11.406], [3.269, 13.419, 8.233], [0.896, 13.958, 11.218], [4.226, 3.201, 8.211], [10.8, 12.083, 2.09], [6.185, 8.827, 6.776], [14.07, 12.375, 0.529], [11.903, 9.969, 13.136], [8.536, 10.716, 13.471], [10.839, 2.992, 6.993], [2.899, 2.952, 2.75], [11.415, 0.925, 3.93], [3.172, 11.956, 2.412], [1.171, 8.864, 2.768], [0.466, 8.315, 13.525], [11.906, 8.96, 4.311], [10.321, 2.324, 13.182], [5.248, 1.062, 5.303], [0.854, 3.702, 7.14], [10.398, 1.077, 10.139], [3.189, 3.661, 11.536], [9.753, 6.914, 2.491], [4.709, 8.788, 3.172], [13.868, 11.997, 4.018], [6.952, 6.266, 4.208], [8.74, 12.171, 7.704], [4.845, 0.309, 0.943], [5.223, 10.885, 13.48], [12.401, 4.817, 0.403], [8.663, 6.998, 8.299], [6.394, 7.332, 0.365], [6.82, 11.78, 4.703], [6.33, 11.149, 10.075], [10.326, 11.802, 10.464], [7.774, 3.678, 8.441], [1.8, 0.726, 5.287], [11.653, 6.648, 11.403], [5.19, 6.474, 9.451], [2.071, 5.868, 1.335], [7.095, 3.455, 0.148], [12.872, 10.317, 7.403], [9.927, 3.375, 2.337], [3.671, 7.359, 12.309], [6.505, 0.466, 9.401], [7.907, 13.823, 12.644], [1.982, 8.18, 7.905]], "Sb": [[6.827, 12.003, 2.217], [9.746, 9.494, 9.922], [1.39, 7.957, 11.257], [5.868, 6.363, 7.044], [2.55, 8.21, 0.714], [6.227, 4.348, 10.252], [12.511, 1.468, 6.1], [2.358, 10.661, 10.785], [13.161, 3.372, 10.733], [8.54, 1.859, 11.541], [9.026, 0.818, 4.538], [12.413, 6.593, 7.47], [3.085, 0.477, 13.29], [9.366, 5.73, 4.634], [2.519, 5.015, 8.459], [12.386, 3.451, 2.5], [1.09, 4.312, 12.579], [6.896, 8.785, 4.428], [1.048, 13.425, 2.501], [10.562, 12.038, 12.866], [10.091, 7.979, 6.44], [9.474, 1.012, 7.877], [8.475, 0.245, 1.799], [3.715, 13.337, 5.802], [2.973, 10.522, 7.926], [3.285, 2.699, 5.206], [3.155, 1.695, 9.91], [12.473, 8.387, 9.761], [0.759, 1.997, 0.256], [9.882, 4.546, 0.163], [9.642, 5.075, 9.457], [5.258, 5.144, 14.077], [10.137, 8.279, 12.572], [12.197, 7.202, 2.522], [13.021, 0.979, 12.333], [9.161, 10.289, 1.745], [13.919, 11.893, 10.383], [5.776, 8.649, 12.431], [0.533, 12.099, 7.557], [2.79, 11.525, 13.734], [6.32, 12.523, 8.029], [9.259, 12.133, 5.29], [12.904, 10.706, 2.06], [3.043, 6.654, 6.168], [2.815, 10.096, 4.055], [6.207, 2.047, 2.027], [4.0, 5.166, 2.681], [13.88, 8.602, 5.965], [0.483, 1.874, 8.779], [5.841, 13.179, 11.409]]}}, "run_times": ["melt and quench on a learned NEP in LAMMPS, and an anneal on PET-MAD-S 1.6, 6 runs (98 to 102 atoms): 1,116 to 1,176 s each on 4 vCPUs (AMD EPYC).", "r²SCAN+rVV10 relaxation in VASP, 6 runs (98 to 102 atoms): 491 to 2,102 s each on 16 vCPUs (AMD EPYC, Intel Xeon).", "r²SCAN response to a field in VASP, 2 runs (98 to 102 atoms): 1,915 to 2,545 s each on 16 vCPUs (AMD EPYC).", "r²SCAN+rVV10 force constants in VASP, 2 runs (98 to 102 atoms): 642 to 968 s each on 16 vCPUs (AMD EPYC).", "r²SCAN+rVV10 elastic constants in VASP, 6 runs (98 to 102 atoms): 808 to 1,222 s each on 16 vCPUs (AMD EPYC).", "HSE06 levels in VASP, 4 runs (98 to 102 atoms): 150 to 200 s each on 16 vCPUs (AMD EPYC, Intel Xeon).", "r²SCAN optical spectrum in VASP, 4 runs (98 to 102 atoms): 401 to 759 s each on 16 vCPUs (AMD EPYC, Intel Xeon).", "r²SCAN response to a field in VASP, with no result, 2 runs: 6,094 to 6,152 s each on 16 vCPUs (AMD EPYC)."]}